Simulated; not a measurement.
{"formula": "Ca2InSbO6", "space_group": "P2_1/c", "property": "Seebeck coefficient against doping and temperature", "of": {"carriers": "holes"}, "method": {"name": "Boltzmann equation at a constant relaxation time, on r²SCAN's bands with spin–orbit coupling", "program": "The DFT code and BoltzTraP2 26.3.1", "known_error": "In our only tests with gaps over 1 eV in r²SCAN, on three oxides and TiCoSb, whose gaps reach 2.2 eV, it fell short of all 14 measured coefficients, typically by a third."}, "notes": ["BoltzTraP2 interpolated the bands from 143 k-points that symmetry leaves distinct, and misses further points near the edges by about 3 meV.", "Each mass is that of one parabolic band with as many holes and the same conductivity or Seebeck coefficient.", "The values without an axis are for grains of all orientations side by side. In so low a symmetry the axes are the conductivity's principal ones, which are found anew at each doping and temperature.", "While one sign of carrier conducts, the coefficient depends on how the relaxation time changes with energy, and not on its length. The second set of values has scattering in proportion to the density of states, which in doped crystals missed measurements by more, nearly always falling short, and sometimes had the wrong sign.", "Doping only moves the Fermi level in the static crystal's bands, which is crude at 10²¹ per cm³. Phonon drag and polarons are left out, and whether the crystal can be so doped or so heated isn't calculated.", "The remaining notes are on the crystal's structure and ground state.", "The gap in r²SCAN is typically 20 to 30% too narrow, by our tests."], "caution": "Some of these results are doubtful; see the notes after them.", "structure": {"cell": {"a": 5.521, "b": 5.712, "c": 9.638, "beta": 124.82}, "sites": [["Ca", "4e", 0.2336, 0.0548, 0.7485], ["In", "2a", 0, 0, 0], ["Sb", "2d", 0.5, 0, 0.5], ["O", "4e", 0.1559, 0.1899, 0.4479], ["O", "4e", 0.2557, 0.7121, 0.4407], ["O", "4e", 0.3677, 0.0422, 0.2613]], "relaxed_in": "r²SCAN", "starting_structure": "a calculated one from the Open Quantum Materials Database"}, "values": {"net_doping_per_cm3": [1e+18, 1e+19, 1e+20, 1e+21], "seebeck_coefficient_microvolt_per_K": {"300 K": [734, 536, 339, 155], "600 K": [817, 618, 420, 225], "900 K": [862, 663, 465, 268]}, "seebeck_coefficient_with_scattering_by_density_of_states_microvolt_per_K": {"300 K": [664, 466, 270, 88], "600 K": [760, 561, 363, 169], "900 K": [814, 615, 417, 220]}, "seebeck_coefficient_by_axis_microvolt_per_K": {"best conducting": {"300 K": [729, 531, 334, 149], "600 K": [809, 610, 412, 217], "900 K": [855, 657, 459, 262]}, "second": {"300 K": [724, 526, 329, 141], "600 K": [838, 640, 442, 246], "900 K": [874, 676, 477, 279]}, "third": {"300 K": [756, 558, 361, 180], "600 K": [805, 607, 409, 214], "900 K": [855, 657, 459, 262]}}, "conductivity_over_relaxation_time_1e18_per_ohm_m_s": {"300 K": [0.0051, 0.051, 0.5, 4.2], "600 K": [0.0027, 0.027, 0.26, 2.4], "900 K": [0.0017, 0.017, 0.17, 1.6]}, "conductivity_over_relaxation_time_by_axis_1e18_per_ohm_m_s": {"best conducting": {"300 K": [0.0062, 0.062, 0.6, 5.1], "600 K": [0.0031, 0.031, 0.3, 2.7], "900 K": [0.0019, 0.019, 0.19, 1.8]}, "second": {"300 K": [0.0051, 0.051, 0.5, 4.1], "600 K": [0.0025, 0.025, 0.25, 2.3], "900 K": [0.0017, 0.017, 0.17, 1.7]}, "third": {"300 K": [0.0039, 0.039, 0.39, 3.5], "600 K": [0.0025, 0.025, 0.24, 2.2], "900 K": [0.0015, 0.015, 0.15, 1.4]}}, "fermi_level_below_the_valence_band_top_eV": {"300 K": [-0.16, -0.1, -0.04, 0.03], "600 K": [-0.39, -0.27, -0.15, -0.03], "900 K": [-0.65, -0.47, -0.29, -0.11]}, "conductivity_mass_in_electron_masses": {"300 K": [5.5, 5.6, 5.7, 6.7], "600 K": [11, 11, 11, 12], "900 K": [16, 16, 16, 18]}, "seebeck_mass_in_electron_masses": {"300 K": [6.5, 6.5, 6.5, 6.4], "600 K": [6.1, 6.1, 6.1, 5.9], "900 K": [5.8, 5.8, 5.8, 5.6]}, "highest_power_factor_over_relaxation_time_1e10_W_per_m_K2_s": {"300 K": 10, "600 K": 12, "900 K": 12}, "doping_at_that_power_factor_per_cm3": {"300 K": 8e+20, "600 K": 1e+21, "900 K": 1e+21}, "seebeck_coefficient_at_that_power_factor_microvolt_per_K": {"300 K": 175, "600 K": 225, "900 K": 268}, "gap_of_these_bands_eV": 3.16}, "ground_state": {"method": "r²SCAN", "program": "dft", "energy_above_hull_meV_per_atom": 0, "magnetic_order": "none"}, "notes_on_the_results": {"notes": ["The holes are so heavy that they may hop rather than move in bands, which the calculation assumes.", "The bands have a gap of 3.16 eV, against a gap of 3.16 eV without spin–orbit coupling.", "Within 0.3 eV of their top, the valence bands have maxima at the zone-boundary point k = (0.5, 0.5, −0.5) (one valley, shared by 2 bands), at a point near k = (0.03, 0, 0.16) (2 valleys, 0.17 eV lower), at the zone-boundary point k = (0.5, 0.5, −0.5) (one valley, shared by 2 bands, 0.18 eV lower), at the zone-boundary point k = (0.5, 0, 0) (one valley, 0.19 eV lower) and further off at other points. Here k is in the reciprocal axes of the conventional cell. Valleys with a barrier of under 15 meV between them count as one.", "The highest power factor is sought among the dopings of 10¹⁷ to 10²¹ per cm³ that give the coefficient the carriers' own sign, and leave the Fermi level within 0.5 eV of the gap. At 600 and 900 K it is still rising at one of those limits."]}, "run_times": {"this_property": ["r²SCAN+SOC single point with band energies, 3 runs (20 atoms, 36 k-points): from 40 s (bands at 46 k-points) to 92 s (bands at 89 k-points) on 16 vCPUs (Intel Xeon), summing to 3.1 min.", "BoltzTraP2, band interpolation and Boltzmann transport (20 atoms, 19 bands, 143 irreducible k-points): 6 s on 4 vCPUs (AMD EPYC).", "BoltzTraP2, band interpolation and search for valleys (20 atoms, 19 bands, 143 irreducible k-points): 2 s on 4 vCPUs (AMD EPYC).", "Together these used 50 vCPU-minutes."]}}